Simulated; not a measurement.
{"formula": "AlTi7N8", "space_group": "Fm-3m", "property": "relaxed structure and formation energy", "method": {"name": "r²SCAN", "program": "dft", "known_error": "On compounds other than oxides and halides in our tests, it missed measured formation enthalpies by 0.06 eV per atom and volumes by 1.6% on average. Its competing phases and elements may have used one too. Put on one zero, their energies agreed within 0.13 meV per atom in nine of ten, but about one magnetic run in fifty ended in another state."}, "notes": ["A learned potential took the relaxation's first steps, and DFT finished it. No distortion of lower symmetry was looked for, except any that an order of spins or orbitals brings, so the crystal may be unstable against one.", "The hull is built from a list of measured and predicted phases of these elements, in the same method. Most of those were relaxed by a learned potential and then loosely by DFT, which in a few left the potential's cell as it was.", "In our tests the cohesive energies of 22 transition metals missed by 0.4 eV per atom on average, and a compound carries its elements' errors in proportion.", "The states at the Fermi level are averaged over about 0.1 eV.", "A label such as Ti1 counts that element's sites, in the structure's order.", "The formation energy is relative to fcc Al, ω-Ti (lower in r²SCAN than its usual form) and N₂ molecules.", "Our list of phases has no other structure of this formula, so none was compared."], "structure": {"cell": {"a": 8.427}, "sites": [["Al", "4a", 0, 0, 0], ["Ti", "4b", 0.5, 0.5, 0.5], ["Ti", "24d", 0, 0.25, 0.25], ["N", "8c", 0.25, 0.25, 0.25], ["N", "24e", 0.2422, 0, 0]], "relaxed_in": "r²SCAN", "before_relaxation": {"source": "an ordered model of a disordered alloy, made by putting other elements into a structure from the Materials Project or the Crystallography Open Database and relaxing it with the learned potential PET-OMat", "space_group": "Fm-3m", "cell": {"a": 8.471}, "sites": [["Al", "4a", 0, 0, 0], ["Ti", "4b", 0.5, 0.5, 0.5], ["Ti", "24d", 0, 0.25, 0.25], ["N", "8c", 0.25, 0.25, 0.25], ["N", "24e", 0.2429, 0, 0]]}}, "values": {"formation_energy_eV_per_atom": -1.832, "energy_above_hull_meV_per_atom": 72, "cohesive_energy_eV_per_atom": 6.5, "band_gap_eV": 0.0, "states_at_fermi_level_per_eV_per_atom": 0.42, "unenhanced_sommerfeld_coefficient_mJ_per_K2_per_mol_of_atoms": 0.98, "density_g_per_cm3": 5.26, "volume_Å3_per_atom": 9.35, "magnetic_order": "none", "dimensions_of_bonding": 3, "is_polar": false, "nearest_neighbours_Å": {"Al–N": 2.04, "Ti–N": 2.11}, "neighbours": {"Al": "6 N at 2.04 Å and 12 Ti at 2.98 Å [AlN₆ octahedron]", "Ti1": "6 N at 2.17 Å and 12 Ti at 2.98 Å [TiN₆ octahedron]", "Ti2": "6 N at 2.11 Å, 2 Al at 2.98 Å and 10 Ti at 2.98 Å [TiN₆ octahedron, angles 86 to 94°]", "N1": "6 Ti at 2.11 Å", "N2": "1 Al at 2.04 Å and 5 Ti (4 at 2.11 and 1 at 2.17 Å)"}, "lowest_mixture_of_other_formulas": [{"formula": "TiN", "space_group": "Fm-3m", "share_of_atoms": 0.875, "formation_energy_eV_per_atom": -1.943, "structure_is_from": "the Materials Project"}, {"formula": "AlN", "space_group": "P6_3mc", "share_of_atoms": 0.125, "formation_energy_eV_per_atom": -1.631, "structure_is_from": "the Materials Project"}], "energy_above_that_mixture_meV_per_atom": 72}, "notes_on_the_results": {"notes": ["No lower state came from starting with parallel or opposed spins. The first, coarse run had moments, which died in the relaxation."]}, "run_times": {"relaxation_and_ground_state": ["The learned potential PET-MAD, first guess at the structure, which DFT may not use (16 atoms): 12 s on 4 vCPUs (AMD EPYC).", "r²SCAN single point, 6 runs (16 atoms): from 4 s (6×6×6 k-mesh, light settings) to 9 s (11×11×11 k-mesh) on 4 vCPUs (AMD EPYC), summing to 34 s.", "r²SCAN single point, 2 runs (32 atoms, 108 k-points, spin-polarised, light settings): 11 to 21 s each on 16 vCPUs (Intel Xeon).", "r²SCAN relaxation, 2 runs (16 atoms, 7×7×7 k-mesh, spin-polarised, 5 steps): 11 to 17 s each on 16 vCPUs (Intel Xeon).", "r²SCAN single point with band energies (16 atoms, 7×7×7 k-mesh, bands at 68 k-points): 8 s on 4 vCPUs (AMD EPYC).", "Together these used 20 vCPU-minutes."]}}